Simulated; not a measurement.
{"formula": "CuP10", "space_group": "P-1", "property": "band gap", "method": {"name": "HSE06, without phonons or spin–orbit coupling, but for the values that name the coupling", "program": "dft", "known_error": "In our tests on 80 compounds of Cu or Ag, HSE06 missed the measured gap by 0.35 eV on average, and was usually too narrow."}, "notes": ["HSE06's band edges were sought on its k-mesh, at points where the ground state's bands lie at or near their edges, and where its own levels pointed to a narrower gap. So a place that symmetry doesn't fix is usually taken from those bands, and is only rough.", "Coordinates of k are in the reciprocal axes of the conventional cell."], "values": {"band_gap_eV": 1.67, "gap_type": "indirect", "valence_top_at": "zone-boundary point k = (0, 0, 0.5)", "conduction_bottom_at": "near k = (0.36, 0.13, −0.4)", "least_direct_gap_eV": 1.72, "least_direct_gap_at": "near k = (0.33, 0.25, −0.31)", "band_gap_with_spin_orbit_eV": 1.67}, "structure": {"cell": {"a": 7.114, "b": 11.495, "c": 11.83, "alpha": 68.08, "beta": 83.5, "gamma": 84.02}, "sites": [["Cu", "2i", 0.2294, 0.1176, 0.468], ["Cu", "2i", 0.2262, 0.823, 0.7524], ["P", "2i", 0.0542, 0.3203, 0.9201], ["P", "2i", 0.0547, 0.5482, 0.6916], ["P", "2i", 0.0619, 0.8305, 0.462], ["P", "2i", 0.0672, 0.1018, 0.2005], ["P", "2i", 0.1626, 0.8968, 0.2638], ["P", "2i", 0.1672, 0.6307, 0.5004], ["P", "2i", 0.1725, 0.1276, 0.0086], ["P", "2i", 0.1848, 0.355, 0.7338], ["P", "2i", 0.2258, 0.4393, 0.9776], ["P", "2i", 0.2491, 0.2044, 0.259], ["P", "2i", 0.2504, 0.9054, 0.5453], ["P", "2i", 0.239, 0.6117, 0.795], ["P", "2i", 0.4796, 0.4271, 0.2918], ["P", "2i", 0.4892, 0.6497, 0.0567], ["P", "2i", 0.4766, 0.9063, 0.2677], ["P", "2i", 0.4881, 0.1594, 0.5327], ["P", "2i", 0.4794, 0.6381, 0.5127], ["P", "2i", 0.4849, 0.1471, 0.0131], ["P", "2i", 0.4925, 0.8862, 0.7923], ["P", "2i", 0.5002, 0.6278, 0.2487]], "relaxed_in": "r²SCAN+rVV10", "starting_structure": "a calculated one from the Materials Project"}, "ground_state": {"method": "r²SCAN+rVV10", "program": "dft", "energy_above_hull_meV_per_atom": 0, "band_gap_eV": 1.14, "magnetic_order": "none"}, "notes_on_the_results": {"notes": ["Spin–orbit coupling doesn't change the gap in r²SCAN on this structure, and so is taken not to change HSE06's."]}, "run_times": {"this_property": ["HSE06 single point with band energies (44 atoms, 8 k-points, bands at 5 k-points): 48 s on 32 vCPUs (AMD EPYC).", "r²SCAN single point, 2 runs (44 atoms): 15 s (12 k-points) and 27 s (54 k-points) on 16 vCPUs (AMD EPYC).", "r²SCAN single point with band energies, 3 runs (44 atoms, 12 k-points): from 28 s (bands at 45 k-points) to 51 s (bands at 84 k-points) on 16 vCPUs (AMD EPYC), summing to 1.9 min.", "r²SCAN+SOC single point with band energies (44 atoms, 12 k-points, with a search for the band edges over many further k-points): 49 s on 16 vCPUs (AMD EPYC).", "Together these used 80 vCPU-minutes.", "Of these, the runs added for a study of the band edges with spin–orbit coupling (methods run: r²SCAN, r²SCAN+SOC) used 54 vCPU-minutes.", "A calculation may also rest on runs that weren't added for it."]}}